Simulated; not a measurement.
{"material": "amorphous SiO₂/largely crystalline HfO₂ with an oxide layer of 50% Ca and 50% Sn", "family": "dipole layers between amorphous silica and largely crystalline hafnia", "design": {"dopant": "Sn", "codopant": "Ca", "share": 50}, "added_cations_1e14_per_cm2": {"Ca": 3.63, "Sn": 3.63}, "method": "Learned potentials made this structure. NEP89 quenched the two films, and PET-MAD relaxed them, and then, with every mass set to 25 u, melted the middle of the stack at 5000 K, held it at 3200 K for 4.5 ps, cooled it to 1400 K in 9 ps and then to 100 K, and relaxed it. r²SCAN at 500 eV (PAW, Γ point, dipole correction) then relaxed it for up to 12 steps, towards 0.12 eV/Å. Atoms tagged 0 stayed where the potentials put them, and those tagged 2 moved as one body. The undoped stacks' and crystalline oxides' values were calculated beforehand in the DFT code, with the same PAW files. A threshold shift is the vacuum step of a blank, which is the same stack with a layer of HfO₂, less this stack's.", "check_against_measurements": "This method missed its check: for six elements, differences between mean shifts were 0.32 V off, where 0.25 was allowed and predicting no change gives 0.44. That supports a large change's direction, and not its size. The other quantities are unchecked. No measured shift was compared for Ca. No measured shift was compared for Sn.", "limits": "There is no silicon channel, gate metal or fixed charge, and the layer was put at the interface by hand. The potentials have no explicit long-range electrostatics. PET-MAD's energies favour large dipoles more than r²SCAN's do, so it probably exaggerates differences between layers. The slab's free faces can set its gap. The melt's height is fixed by an assumed volume for each oxide, which the added thickness mostly repeats.", "note": "This is one small glass. Its step scatters from glass to glass by 0.6 to 1.2 V, depending on the layer, so only the mean of many is a prediction. A state's shares are as the DFT code divides it among the atoms, and another division would give other shares.", "zero_of_the_shifts": "The blank only adds HfO₂ to HfO₂, which should shift nothing, yet its vacuum step lies 0.26 ± 0.05 V from that of the stack with no layer, for an unknown cause. So the zero of these shifts is unsure by about that much, and those from the blank were mostly more negative than the measured ones.", "threshold_shift_of_all_cells_V": {"mean": -0.522, "standard_error": 0.074, "cells": 123, "mean_from_the_stack_with_no_layer": -0.273}, "r2SCAN": {"vacuum_step_hafnia_less_silica_eV": -1.128, "slab_gap_eV": 3.392, "highest_filled_state_shares": {"O": 0.94, "Si": 0.0, "Hf": 0.05, "Ca": 0.0, "Sn": 0.0}, "lowest_empty_state_shares": {"O": 0.6, "Si": 0.13, "Hf": 0.04, "Ca": 0.03, "Sn": 0.2}, "threshold_shift_V": -0.49, "largest_force_left_eV_per_angstrom": 0.034, "dopants": {"Ca": {"effective_coordination_number": 5.04, "oxygen_bond_angstrom": 2.389, "share_of_its_oxygens_on_Si": 0.5, "share_of_its_oxygens_on_Hf": 0.61}, "Sn": {"effective_coordination_number": 5.19, "oxygen_bond_angstrom": 2.036, "share_of_its_oxygens_on_Si": 0.29, "share_of_its_oxygens_on_Hf": 0.71}}, "Si_O_Si_bridges": 43, "oxygens_on_one_Si": 10, "O_O_bonds": 0}, "structure_from_the_learned_potentials": {"cell_angstrom": [10.5, 10.5, 29.0], "elements": "O O O O Si O Si O O O O O Si O O Si Si Si O Si Si O O O Si O Si O O Si O O O Si O O O O O Si Si O O Si O O O O O Si Si O O O O O O Si Si O Si O O O Si Si O O Si O O Si O O Hf Hf O O O O O O O O O Hf Hf O Hf O Hf Hf Hf Hf O O Hf O Hf O O O O O O O O Hf Hf O Hf Hf Hf O O O Hf O O O O O O Hf O Hf O O O O O O Hf Hf O O O Hf O O O O Hf Hf O Ca Sn O O O O O O O Sn Sn O Ca Ca Ca Sn O O O", "tags": "10110000110111101011100100001110110111110001000101110100000011100101001011211212112221121211122221221211121222221122222121121111121221211112221211111111111111111111", "positions_angstrom": [[3.235, 5.592, 10.532], [8.443, 6.073, 7.812], [7.514, 8.152, 11.428], [5.433, 1.772, 9.657], [9.724, 2.888, 8.293], [2.887, 0.908, 7.997], [4.263, 3.494, 6.965], [10.034, 6.24, 5.802], [0.469, 9.735, 10.1], [5.198, 9.356, 11.713], [4.219, 4.968, 6.298], [8.179, 5.951, 10.395], [3.742, 1.738, 9.364], [3.34, 8.188, 10.266], [7.133, 2.456, 11.548], [7.697, 0.242, 5.823], [3.711, 4.165, 11.13], [8.454, 5.959, 6.178], [6.753, 7.59, 14.566], [5.782, 6.55, 13.781], [8.124, 7.545, 15.499], [3.634, 6.554, 8.16], [2.22, 6.694, 5.996], [7.44, 0.046, 12.383], [1.938, 1.7, 6.911], [7.77, 4.581, 5.588], [6.352, 8.117, 6.082], [4.83, 7.526, 5.938], [7.42, 3.787, 9.265], [6.734, 9.548, 11.33], [3.072, 2.034, 15.795], [3.028, 2.708, 6.209], [8.91, 8.729, 8.928], [8.489, 5.064, 9.104], [8.655, 2.882, 7.106], [9.633, 1.691, 9.533], [7.828, 6.348, 16.542], [1.694, 4.326, 15.095], [3.058, 2.707, 10.706], [6.318, 2.998, 10.256], [7.491, 9.409, 8.466], [9.236, 10.458, 5.379], [0.541, 7.594, 7.897], [10.458, 0.731, 10.513], [6.641, 9.567, 5.35], [3.904, 3.24, 8.558], [10.012, 4.357, 8.928], [6.815, 9.998, 9.786], [6.643, 8.289, 7.665], [3.987, 6.791, 9.724], [6.894, 6.714, 11.013], [2.859, 9.673, 12.573], [7.672, 0.173, 7.457], [0.183, 1.012, 12.012], [0.144, 10.117, 7.664], [0.609, 8.67, 5.495], [5.844, 3.1, 6.794], [0.024, 8.908, 8.745], [0.727, 7.261, 6.296], [7.322, 1.73, 5.271], [6.895, 1.564, 12.893], [5.303, 4.122, 10.83], [5.612, 6.831, 10.0], [1.306, 0.767, 5.739], [0.179, 10.134, 6.034], [3.679, 9.503, 11.166], [0.671, 2.4, 7.712], [6.417, 6.07, 12.389], [3.73, 6.478, 6.563], [7.495, 7.1, 5.536], [3.45, 0.373, 10.377], [7.357, 3.101, 6.177], [4.863, 5.447, 20.116], [10.03, 1.698, 20.052], [7.365, 7.148, 23.301], [0.765, 3.52, 19.552], [1.907, 4.985, 18.686], [8.513, 1.898, 23.729], [9.822, 4.737, 16.417], [8.839, 3.65, 21.916], [8.049, 1.82, 13.984], [0.008, 8.889, 19.929], [3.262, 5.395, 23.727], [0.865, 3.646, 21.723], [0.826, 8.898, 23.682], [1.119, 0.372, 19.6], [8.748, 1.752, 18.328], [8.514, 8.896, 23.729], [5.62, 3.636, 19.496], [6.113, 3.65, 21.717], [2.62, 8.637, 14.3], [1.474, 0.956, 16.391], [1.085, 7.003, 19.506], [7.365, 3.648, 23.303], [3.268, 8.902, 23.726], [6.072, 8.9, 23.671], [4.704, 8.9, 22.196], [7.07, 2.194, 19.285], [9.956, 8.899, 22.207], [3.267, 1.899, 23.725], [10.196, 5.468, 20.063], [3.584, 3.648, 21.908], [2.667, 7.953, 18.986], [10.407, 1.676, 15.326], [9.445, 7.296, 14.578], [3.589, 7.149, 21.916], [9.481, 4.374, 13.766], [4.704, 1.9, 22.196], [7.368, 0.147, 23.303], [0.823, 1.9, 23.684], [9.956, 1.9, 22.208], [2.118, 3.647, 23.306], [6.025, 0.328, 19.577], [7.892, 10.337, 18.919], [8.837, 7.152, 21.911], [6.068, 5.399, 23.673], [2.118, 7.148, 23.307], [6.115, 7.147, 21.715], [0.867, 7.151, 21.722], [5.175, 0.083, 17.784], [3.588, 0.151, 21.909], [2.05, 2.014, 20.004], [1.261, 9.946, 14.919], [2.122, 0.148, 23.308], [1.691, 6.808, 14.15], [6.103, 7.054, 19.577], [1.204, 2.62, 17.641], [10.266, 0.249, 17.868], [4.787, 1.867, 20.13], [0.82, 5.403, 23.675], [6.962, 5.102, 18.754], [8.51, 5.401, 23.726], [4.701, 5.398, 22.198], [2.687, 3.931, 17.026], [6.072, 1.901, 23.67], [5.195, 8.942, 20.045], [9.397, 3.631, 18.613], [8.908, 5.564, 18.166], [8.013, 7.469, 19.103], [8.84, 0.148, 21.917], [0.866, 0.148, 21.727], [6.115, 0.148, 21.716], [9.156, 8.914, 18.217], [9.952, 5.402, 22.202], [5.429, 5.169, 14.57], [5.658, 5.568, 16.777], [3.901, 8.994, 17.82], [7.806, 2.409, 16.626], [5.27, 7.496, 17.855], [10.339, 7.149, 17.915], [5.415, 1.564, 13.534], [2.343, 10.409, 17.99], [3.701, 8.997, 15.834], [3.464, 5.652, 16.298], [3.278, 5.394, 14.314], [9.05, 3.11, 15.222], [4.642, 3.544, 17.692], [5.361, 1.665, 16.099], [9.693, 0.064, 13.92], [3.182, 1.691, 12.915], [0.098, 5.658, 14.78], [3.346, 4.124, 12.732], [4.242, 7.153, 13.603], [8.429, 8.937, 16.292]]}, "structure_after_r2SCAN": {"cell_angstrom": [10.5, 10.5, 29.0], "elements": "O O O O Si O Si O O O O O Si O O Si Si Si O Si Si O O O Si O Si O O Si O O O Si O O O O O Si Si O O Si O O O O O Si Si O O O O O O Si Si O Si O O O Si Si O O Si O O Si O O Hf Hf O O O O O O O O O Hf Hf O Hf O Hf Hf Hf Hf O O Hf O Hf O O O O O O O O Hf Hf O Hf Hf Hf O O O Hf O O O O O O Hf O Hf O O O O O O Hf Hf O O O Hf O O O O Hf Hf O Ca Sn O O O O O O O Sn Sn O Ca Ca Ca Sn O O O", "tags": "10110000110111101011100100001110110111110001000101110100000011100101001011211212112221121211122221221211121222221122222121121111121221211112221211111111111111111111", "positions_angstrom": [[3.224, 5.513, 10.483], [8.443, 6.073, 7.812], [7.502, 8.105, 11.402], [5.45, 1.74, 9.555], [9.724, 2.888, 8.293], [2.887, 0.908, 7.997], [4.263, 3.494, 6.965], [10.034, 6.24, 5.802], [0.465, 9.733, 10.097], [5.167, 9.247, 11.705], [4.219, 4.968, 6.298], [8.196, 5.93, 10.387], [3.753, 1.689, 9.33], [3.296, 8.115, 10.287], [7.124, 2.375, 11.475], [7.697, 0.242, 5.823], [3.677, 4.073, 11.069], [8.454, 5.959, 6.178], [6.601, 7.551, 14.465], [5.666, 6.49, 13.665], [8.003, 7.447, 15.334], [3.634, 6.554, 8.16], [2.22, 6.694, 5.996], [7.368, -0.023, 12.376], [1.938, 1.7, 6.911], [7.77, 4.581, 5.588], [6.352, 8.117, 6.082], [4.83, 7.526, 5.938], [7.403, 3.789, 9.244], [6.691, 9.48, 11.312], [2.962, 1.896, 15.54], [3.028, 2.708, 6.209], [8.909, 8.736, 8.928], [8.488, 5.05, 9.092], [8.655, 2.882, 7.106], [9.622, 1.689, 9.524], [7.719, 6.249, 16.377], [1.595, 4.251, 14.94], [3.035, 2.606, 10.66], [6.308, 2.954, 10.204], [7.491, 9.409, 8.466], [9.236, 10.458, 5.379], [0.541, 7.594, 7.897], [10.377, 0.699, 10.529], [6.641, 9.567, 5.35], [3.904, 3.24, 8.558], [10.012, 4.357, 8.928], [6.788, 9.97, 9.783], [6.643, 8.289, 7.665], [3.972, 6.742, 9.726], [6.888, 6.67, 10.98], [2.808, 9.683, 12.508], [7.672, 0.173, 7.457], [0.014, 0.931, 12.045], [0.144, 10.117, 7.664], [0.609, 8.67, 5.495], [5.844, 3.1, 6.794], [0.024, 8.908, 8.745], [0.727, 7.261, 6.296], [7.322, 1.73, 5.271], [6.829, 1.508, 12.819], [5.276, 4.032, 10.83], [5.6, 6.779, 9.974], [1.306, 0.767, 5.739], [0.179, 10.134, 6.034], [3.666, 9.46, 11.132], [0.671, 2.4, 7.712], [6.403, 5.996, 12.334], [3.73, 6.478, 6.563], [7.495, 7.1, 5.536], [3.532, 0.28, 10.27], [7.357, 3.101, 6.177], [4.737, 5.318, 19.923], [9.91, 1.582, 19.864], [7.227, 7.021, 23.113], [0.659, 3.392, 19.373], [1.8, 4.872, 18.515], [8.375, 1.772, 23.541], [9.731, 4.66, 16.248], [8.701, 3.523, 21.728], [7.964, 1.754, 13.92], [-0.123, 8.764, 19.754], [3.124, 5.268, 23.538], [0.727, 3.519, 21.535], [0.688, 8.771, 23.493], [0.999, 0.239, 19.442], [8.63, 1.631, 18.152], [8.376, 8.77, 23.541], [5.506, 3.51, 19.319], [5.975, 3.524, 21.528], [2.489, 8.568, 14.165], [1.383, 0.837, 16.251], [0.962, 6.882, 19.329], [7.227, 3.522, 23.114], [3.13, 8.775, 23.537], [5.934, 8.773, 23.482], [4.566, 8.774, 22.008], [6.96, 2.067, 19.124], [9.818, 8.772, 22.019], [3.129, 1.772, 23.537], [10.07, 5.349, 19.87], [3.446, 3.522, 21.72], [2.534, 7.842, 18.802], [10.279, 1.561, 15.257], [9.288, 7.166, 14.374], [3.451, 7.022, 21.728], [9.43, 4.244, 13.601], [4.566, 1.774, 22.007], [7.23, 0.02, 23.114], [0.685, 1.773, 23.496], [9.818, 1.773, 22.02], [1.98, 3.52, 23.118], [5.916, 0.214, 19.4], [7.776, 10.215, 18.729], [8.699, 7.025, 21.723], [5.93, 5.272, 23.485], [1.98, 7.022, 23.118], [5.977, 7.02, 21.526], [0.729, 7.024, 21.534], [5.081, -0.034, 17.606], [3.45, 0.024, 21.721], [1.919, 1.88, 19.844], [1.109, 9.819, 14.808], [1.984, 0.021, 23.119], [1.564, 6.737, 13.997], [5.988, 6.922, 19.403], [1.144, 2.513, 17.471], [10.172, 0.121, 17.702], [4.665, 1.745, 19.933], [0.682, 5.276, 23.486], [6.849, 4.982, 18.582], [8.372, 5.274, 23.537], [4.563, 5.271, 22.01], [2.575, 3.854, 16.855], [5.934, 1.774, 23.481], [5.05, 8.821, 19.848], [9.301, 3.506, 18.416], [8.797, 5.447, 18.001], [7.898, 7.347, 18.926], [8.702, 0.022, 21.728], [0.728, 0.021, 21.538], [5.977, 0.021, 21.528], [9.05, 8.796, 18.052], [9.814, 5.275, 22.013], [5.303, 5.104, 14.431], [5.562, 5.449, 16.62], [3.806, 8.88, 17.675], [7.684, 2.348, 16.488], [5.168, 7.383, 17.68], [10.232, 7.035, 17.733], [5.347, 1.53, 13.446], [2.258, 10.307, 17.842], [3.575, 8.89, 15.69], [3.355, 5.587, 16.16], [3.167, 5.354, 14.181], [8.978, 3.031, 15.098], [4.527, 3.429, 17.498], [5.277, 1.573, 15.949], [9.505, -0.088, 13.92], [3.08, 1.689, 13.021], [-0.016, 5.572, 14.601], [3.26, 4.05, 12.656], [4.13, 7.078, 13.432], [8.361, 8.84, 16.104]]}, "run_times": ["melt and quench of 2 cells with the learned potential PET-MAD, 64 runs (164 atoms): 2,916 to 5,098 s each on 4 vCPUs (AMD EPYC, Intel Xeon).", "r²SCAN relaxation, 128 runs (164 atoms): 119 to 1,020 s each on 16 vCPUs (AMD EPYC, Intel Xeon).", "HSE06 single point, 2 runs (164 atoms): 821 to 843 s each on 16 vCPUs (Intel Xeon)."]}